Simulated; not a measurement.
{"material": "amorphous Sn₀.₆Hf₀.₄O₂ on Si", "family": "amorphous insulators on silicon, germanium and other cubic channels", "design": {"channel": "Si", "host": "Sn", "guest": "Hf", "share": 0.4, "nitrogen": 0}, "what": "one cell of amorphous Sn₀.₆Hf₀.₄O₂", "formula": "Hf14Sn21O70", "method": "Quenched from the melt with the learned potential PET-MAD, which also gave the vibrations, and relaxed with its cell in r²SCAN (our DFT code). The gap with vibrations is from one snapshot, so its difference from the gap at rest is noisy. A gap is at Γ. It passes over one filled level for every 20 anions, and up to as many empty ones that are spread over fewer than ten atoms. The optical permittivity is from r²SCAN in VASP.", "check_against_measurements": {"summary": "This method failed its check, against internal photoemission from one group on 12 channels and photoemission from seven groups on silicon. Between channels, a change in the insulator's conduction edge over the channel's valence edge was 0.68 eV off (root mean square), where 0.5 was allowed and predicting no change gives 0.70. A change of insulator was 0.69 eV off for electrons, against 0.64, and 0.87 for holes, against 0.92. Without silica, both were about twice as far off as predicting no change. Against internal photoemission, the conduction edges of insulators other than silica lay 0.5 eV too low on silicon, on average, and 0.5 eV too high on germanium. Barriers for holes were 0.7 eV too high on average, and Al₂O₃'s and HfO₂'s on silicon 0.9 to 2.3 eV too high. Nine of the alloy channels weren't compared, SiGe among them. The channel's gap, which the barrier for electrons subtracts, is unchecked, as are the density, the permittivity and the bonds.", "properties": {}}, "caveats": ["By our own rule, a cell is partly crystallised if its cations' strongest Bragg peak is over half a perfect crystal's. Glassy ones have 0.15 to 0.4 of it, and some lie between.", "The hybrid's gaps of these glasses can miss those of real films by about 2 eV either way. Silica's is 9.9 eV against a measured 8.9 (Afanas'ev and Stesmans, 2000)."], "quench_ps": 14.4, "partly_crystallised": false, "density_g_cm3": 7.423, "optical_permittivity_zz": 4.036, "gap_ev": {"r2scan": 2.618, "hse06": 3.643, "dielectric_dependent_pbe0": 4.365, "dielectric_dependent_pbe0_with_vibrations": 4.148}, "cations": {"Hf": {"anions_around": 6.786, "median_bond_angstrom": 2.138}, "Sn": {"anions_around": 5.667, "median_bond_angstrom": 2.06}}, "largest_force_left_ev_angstrom": 0.047, "structure_from_learned_potential": {"lattice_angstrom": [[11.152, 0.0, 0.0], [0.0, 11.152, 0.0], [0.0, 0.0, 11.152]], "sites_fractional": [["Sn", 0.9509, 0.4169, 0.605], ["O", 0.2806, 0.3265, 0.5094], ["Sn", 0.2049, 0.7396, 0.3408], ["Sn", 0.6343, 0.7154, 0.0329], ["Hf", 0.8354, 0.9734, 0.469], ["O", 0.4678, 0.8546, 0.3132], ["O", 0.7064, 0.3676, 0.3932], ["Sn", 0.882, 0.7621, 0.2316], ["Sn", 0.3059, 0.4903, 0.4581], ["O", 0.5981, 0.7883, 0.5125], ["Sn", 0.4968, 0.6076, 0.6791], ["O", 0.7074, 0.9433, 0.3398], ["O", 0.7324, 0.0686, 0.0122], ["O", 0.0023, 0.0453, 0.4167], ["O", 0.0388, 0.6894, 0.318], ["O", 0.524, 0.2256, 0.9351], ["O", 0.2095, 0.0888, 0.5441], ["Hf", 0.9652, 0.2107, 0.3252], ["O", 0.4425, 0.0026, 0.5546], ["O", 0.3607, 0.0965, 0.3484], ["O", 0.2123, 0.8728, 0.4628], ["Sn", 0.6884, 0.2316, 0.5049], ["O", 0.2242, 0.5461, 0.877], ["Hf", 0.5937, 0.3943, 0.0027], ["Hf", 0.1686, 0.6127, 0.7067], ["O", 0.5787, 0.613, 0.1877], ["Sn", 0.6948, 0.3981, 0.7325], ["O", 0.9753, 0.9359, 0.9225], ["O", 0.1287, 0.1695, 0.2578], ["O", 0.9966, 0.2624, 0.9624], ["O", 0.0001, 0.3433, 0.447], ["O", 0.5721, 0.3518, 0.176], ["O", 0.764, 0.8856, 0.632], ["O", 0.7743, 0.7795, 0.892], ["Hf", 0.5304, 0.9989, 0.3835], ["O", 0.3368, 0.5204, 0.6921], ["O", 0.1774, 0.476, 0.3225], ["Sn", 0.0015, 0.5117, 0.3451], ["Hf", 0.5214, 0.6926, 0.3584], ["O", 0.7257, 0.8157, 0.1467], ["O", 0.2478, 0.7794, 0.7258], ["O", 0.8157, 0.3037, 0.6149], ["Hf", 0.176, 0.2337, 0.078], ["Hf", 0.2981, 0.4767, 0.1709], ["O", 0.6171, 0.2413, 0.6817], ["Sn", 0.3644, 0.1809, 0.5573], ["O", 0.5282, 0.457, 0.8044], ["O", 0.4551, 0.5909, 0.5051], ["Hf", 0.9161, 0.1, 0.9738], ["O", 0.0389, 0.6806, 0.83], ["O", 0.8719, 0.705, 0.6901], ["O", 0.3778, 0.2454, 0.7261], ["O", 0.5487, 0.0163, 0.7953], ["Sn", 0.1866, 0.033, 0.3657], ["Sn", 0.5767, 0.9161, 0.6459], ["O", 0.8547, 0.5808, 0.2413], ["O", 0.5143, 0.2196, 0.4502], ["O", 0.0988, 0.4508, 0.6828], ["O", 0.9564, 0.5413, 0.9858], ["O", 0.1934, 0.6246, 0.5161], ["Sn", 0.4587, 0.2499, 0.2733], ["O", 0.3723, 0.999, 0.9828], ["O", 0.0106, 0.928, 0.6576], ["O", 0.2023, 0.81, 0.9731], ["Sn", 0.1164, 0.6387, 0.9918], ["Hf", 0.6941, 0.4813, 0.2626], ["O", 0.1797, 0.8964, 0.2365], ["O", 0.3289, 0.2736, 0.1549], ["O", 0.3476, 0.6393, 0.3148], ["O", 0.9052, 0.556, 0.4976], ["O", 0.7292, 0.3108, 0.8912], ["Sn", 0.0839, 0.9021, 0.0785], ["O", 0.8807, 0.167, 0.1567], ["Hf", 0.1858, 0.9278, 0.639], ["Hf", 0.3544, 0.8503, 0.8856], ["O", 0.9584, 0.3733, 0.2335], ["Hf", 0.7497, 0.0419, 0.1921], ["O", 0.9177, 0.9398, 0.1919], ["Sn", 0.9243, 0.3882, 0.061], ["O", 0.4765, 0.7605, 0.9783], ["O", 0.6813, 0.6129, 0.3954], ["O", 0.4934, 0.7777, 0.7381], ["Sn", 0.8569, 0.6218, 0.8535], ["O", 0.0954, 0.0738, 0.0408], ["O", 0.4079, 0.4232, 0.317], ["Sn", 0.8825, 0.8813, 0.7751], ["O", 0.2202, 0.6327, 0.1334], ["O", 0.1445, 0.4074, 0.0885], ["O", 0.8032, 0.1435, 0.381], ["O", 0.579, 0.109, 0.2413], ["O", 0.8301, 0.0711, 0.804], ["O", 0.6686, 0.5621, 0.6466], ["O", 0.756, 0.4113, 0.1003], ["Hf", 0.7708, 0.6922, 0.5373], ["O", 0.8612, 0.8005, 0.4187], ["O", 0.6878, 0.5666, 0.9438], ["Sn", 0.3443, 0.4097, 0.8442], ["O", 0.8595, 0.4678, 0.7626], ["O", 0.2644, 0.2584, 0.9186], ["O", 0.291, 0.9998, 0.7674], ["Sn", 0.3827, 0.1272, 0.8636], ["O", 0.4147, 0.4542, 0.0123], ["O", 0.6685, 0.0503, 0.5328], ["Sn", 0.6665, 0.1418, 0.8477], ["O", 0.9971, 0.7463, 0.0862]]}, "structure_after_r2scan": {"lattice_angstrom": [[10.975, -0.014, 0.123], [-0.014, 10.979, -0.371], [0.123, -0.371, 11.361]], "sites_fractional": [["Sn", 0.9458, 0.4102, 0.6106], ["O", 0.3037, 0.3128, 0.4926], ["Sn", 0.2301, 0.7682, 0.2944], ["Sn", 0.632, 0.7081, 0.0456], ["Hf", 0.8346, 0.9623, 0.4501], ["O", 0.4196, 0.8333, 0.3139], ["O", 0.7494, 0.34, 0.3615], ["Sn", 0.9003, 0.7476, 0.2381], ["Sn", 0.318, 0.4806, 0.4548], ["O", 0.5966, 0.7798, 0.5135], ["Sn", 0.488, 0.6086, 0.6843], ["O", 0.6668, 0.9247, 0.3477], ["O", 0.73, 0.068, 0.0238], ["O", 0.992, 0.0719, 0.4358], ["O", 0.0611, 0.6724, 0.3072], ["O", 0.5073, 0.2205, 0.9392], ["O", 0.2307, 0.0925, 0.5491], ["Hf", 0.9394, 0.2168, 0.326], ["O", 0.4568, 0.009, 0.5457], ["O", 0.3432, 0.0908, 0.3157], ["O", 0.1957, 0.8779, 0.4449], ["Sn", 0.6833, 0.2255, 0.4836], ["O", 0.2436, 0.5685, 0.8748], ["Hf", 0.5934, 0.3915, 0.9948], ["Hf", 0.1648, 0.6068, 0.7096], ["O", 0.5635, 0.6111, 0.1884], ["Sn", 0.6767, 0.3928, 0.7205], ["O", 0.9779, 0.9473, 0.9369], ["O", 0.1124, 0.1797, 0.2669], ["O", 0.9838, 0.2921, 0.0011], ["O", 0.0127, 0.3385, 0.4552], ["O", 0.5646, 0.3297, 0.1586], ["O", 0.7714, 0.8697, 0.6295], ["O", 0.7818, 0.7824, 0.8866], ["Hf", 0.4975, 0.9905, 0.36], ["O", 0.3341, 0.5068, 0.6871], ["O", 0.2058, 0.4421, 0.3115], ["Sn", 0.0471, 0.5077, 0.3803], ["Hf", 0.5182, 0.685, 0.3724], ["O", 0.7419, 0.816, 0.1396], ["O", 0.2537, 0.7695, 0.6925], ["O", 0.8011, 0.2991, 0.6046], ["Hf", 0.1457, 0.2777, 0.1136], ["Hf", 0.328, 0.4989, 0.1765], ["O", 0.5642, 0.2906, 0.6142], ["Sn", 0.391, 0.1928, 0.574], ["O", 0.524, 0.4644, 0.8114], ["O", 0.4446, 0.6013, 0.5152], ["Hf", 0.9182, 0.1201, 0.9835], ["O", 0.0495, 0.6863, 0.839], ["O", 0.8904, 0.6954, 0.6853], ["O", 0.3618, 0.2483, 0.7449], ["O", 0.5453, 0.0098, 0.7875], ["Sn", 0.1727, 0.0535, 0.3764], ["Sn", 0.5913, 0.9242, 0.6326], ["O", 0.8393, 0.5739, 0.2158], ["O", 0.5176, 0.1899, 0.4165], ["O", 0.083, 0.4423, 0.7095], ["O", 0.9612, 0.5594, 0.9832], ["O", 0.1622, 0.5682, 0.5201], ["Sn", 0.4488, 0.2355, 0.2563], ["O", 0.3748, 0.0066, 0.9852], ["O", 0.0254, 0.9302, 0.6726], ["O", 0.2197, 0.8123, 0.9604], ["Sn", 0.1327, 0.6414, 0.003], ["Hf", 0.6728, 0.4596, 0.2618], ["O", 0.1726, 0.9242, 0.2245], ["O", 0.3192, 0.2944, 0.1564], ["O", 0.339, 0.626, 0.3322], ["O", 0.9023, 0.5426, 0.4974], ["O", 0.7064, 0.2953, 0.8638], ["Sn", 0.1113, 0.9248, 0.0575], ["O", 0.8874, 0.1342, 0.1611], ["Hf", 0.1964, 0.9263, 0.6306], ["Hf", 0.3763, 0.8579, 0.8767], ["O", 0.989, 0.3749, 0.2339], ["Hf", 0.7401, 0.0108, 0.1945], ["O", 0.8956, 0.9286, 0.2673], ["Sn", 0.9166, 0.442, 0.0928], ["O", 0.4893, 0.7736, 0.9776], ["O", 0.6728, 0.5907, 0.3964], ["O", 0.4978, 0.7836, 0.7352], ["Sn", 0.868, 0.6245, 0.8486], ["O", 0.1119, 0.1038, 0.0341], ["O", 0.455, 0.4283, 0.3232], ["Sn", 0.888, 0.8833, 0.7771], ["O", 0.2594, 0.6682, 0.1363], ["O", 0.1592, 0.4662, 0.0869], ["O", 0.7836, 0.1172, 0.36], ["O", 0.5626, 0.0786, 0.2154], ["O", 0.8269, 0.0657, 0.8185], ["O", 0.6601, 0.5602, 0.6444], ["O", 0.749, 0.3906, 0.0981], ["Hf", 0.7729, 0.6806, 0.5432], ["O", 0.8568, 0.7767, 0.4196], ["O", 0.6969, 0.5617, 0.9547], ["Sn", 0.3397, 0.4144, 0.8494], ["O", 0.8424, 0.4641, 0.7618], ["O", 0.2413, 0.2834, 0.9364], ["O", 0.2889, 0.9989, 0.7725], ["Sn", 0.3449, 0.1399, 0.8843], ["O", 0.4209, 0.4639, 0.0139], ["O", 0.7012, 0.0611, 0.5567], ["Sn", 0.6552, 0.118, 0.8782], ["O", 0.0205, 0.7681, 0.0975]]}, "run_times": ["r²SCAN and HSE06 on the channel's crystal in our DFT code (8 atoms): 26 s on 16 vCPUs (Intel Xeon).", "melt, quench and vibrations of the glass with PET-MAD, 6 runs (105 atoms): 1,326 to 1,436 s each on 4 vCPUs (Intel Xeon).", "r²SCAN relaxation of the glass in our DFT code, 6 runs (105 atoms): 171 to 917 s each on 16 vCPUs (AMD EPYC, Intel Xeon).", "levels of the glass in our DFT code, once with HSE06 and twice with dielectric-dependent PBE0, 6 runs (105 atoms): 366 to 795 s each on 16 vCPUs (AMD EPYC, Intel Xeon).", "melt and quench of the insulator on the channel with PET-MAD, 10 runs (224 atoms): 489 to 1,281 s each on 16 vCPUs (AMD EPYC, Intel Xeon).", "r²SCAN relaxation of the stack in our DFT code, 10 runs (224 atoms): 305 to 777 s each on 16 vCPUs (AMD EPYC, Intel Xeon)."]}